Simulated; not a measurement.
{"formula": "Th2H2TeS2", "space_group": "R-3m", "property": "electric field gradients and quadrupole couplings", "method": {"name": "r²SCAN+rVV10", "program": "dft", "known_error": "In our tests on 74 crystals, 83 quadrupole couplings of various elements lay typically 10% from the measured ones, and within 25% four times in five, though small ones can be far off."}, "notes": ["The gradients are for atoms at rest. Vzz is the tensor's principal value of largest size. A coupling is the size of eQVzz/h, for the isotope's tabulated quadrupole moment Q (Stone, IAEA, INDC(NDS)-0833, 2021).", "Spin–orbit coupling is left out, which can move the gradients at and beside Th and Te. In our tests it moved some heavy elements' by next to nothing, and Bi's in Bi₂Se₃ by over half.", "We haven't compared a gradient at Th with measurement, so the known error doesn't cover it.", "Our tests had no ²H.", "The remaining notes are on the crystal's structure and ground state.", "The gap in r²SCAN+rVV10 is typically 20 to 30% too narrow, by our tests.", "With spin–orbit coupling a gap in r²SCAN+rVV10 is usually too narrow, so it needn't be nearer the real one than the gap without."], "structure": {"cell": {"a": 4.079, "c": 31.598}, "sites": [["Th", "6c", 0, 0, 0.2595], ["H", "6c", 0, 0, 0.3995], ["Te", "3a", 0, 0, 0], ["S", "6c", 0, 0, 0.1202]], "relaxed_in": "r²SCAN+rVV10", "starting_structure": "a calculated one from the Alexandria database"}, "values": {"sites": {"Th": {"Vzz_1e21_V_per_m2": 30.2, "asymmetry": 0.0, "isotope": "229Th", "quadrupole_coupling_size_MHz": 2271, "highest_NQR_line_MHz": 681}, "H": {"Vzz_1e21_V_per_m2": -0.44, "asymmetry": 0.0, "isotope": "2H", "quadrupole_coupling_size_MHz": 0.03, "highest_NQR_line_MHz": 0.023}, "Te": {"Vzz_1e21_V_per_m2": 7.07, "asymmetry": 0.0}, "S": {"Vzz_1e21_V_per_m2": 0.7, "asymmetry": 0.0, "Vzz_axis": "along c", "isotope": "33S", "quadrupole_coupling_size_MHz": 1.18, "highest_NQR_line_MHz": 0.591}}}, "ground_state": {"method": "r²SCAN+rVV10", "program": "dft", "energy_above_hull_meV_per_atom": 47, "magnetic_order": "none"}, "notes_on_the_results": {"notes": ["By Löwdin's projections, S's p orbital along the axis of Vzz holds 1.53 electrons, and the two across it 1.51 each on average. These counts move charge from anions to cations, so they compare only between sites with like neighbours, and to about 0.03 electron. In our tests an imbalance of under 0.2 electron followed the gradient poorly."]}, "run_times": {"this_property": ["r²SCAN+rVV10 single point with electric field gradients (7 atoms, 338 k-points): 14 s on 4 vCPUs (Intel Xeon).", "r²SCAN+rVV10 single point (7 atoms, 338 k-points): 20 s on 4 vCPUs (Intel Xeon).", "Together these used 2.3 vCPU-minutes."]}}